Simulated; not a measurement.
{"formula": "KTlCrO4", "space_group": "Cmcm", "property": "relaxed structure and formation energy", "method": {"name": "r²SCAN", "program": "our DFT code", "known_error": "On oxides and halides in our tests, it missed measured formation enthalpies by 0.07 eV per atom and volumes by 1% on average. Its competing phases and elements may have used any of our builds. Put on one zero, their energies agreed within 0.13 meV per atom in nine of ten, but about one magnetic run in fifty ended in another state."}, "notes": ["A learned potential took the relaxation's first steps, and DFT finished it. No distortion of lower symmetry was looked for, except any that an order of spins or orbitals brings, so the crystal may be unstable against one.", "The values with spin–orbit coupling rest on a further run, with no atom moved. All the others leave it out. In our tests on six compounds, our DFT code and VASP differed by 0.01 eV per atom on average in the coupling's effect on the formation energy.", "The hull is built from a list of measured and predicted phases of these elements, in the same method. Most of those were relaxed by a learned potential and then loosely by DFT, which in a few left the potential's cell as it was.", "In our tests the cohesive energies of 22 transition metals missed by 0.4 eV per atom on average, and a compound carries its elements' errors in proportion.", "Without spin–orbit coupling, which lowers free atoms of Tl, Pb, Bi and Po, the cohesive energy is too high.", "A label such as O1 counts that element's sites, in the structure's order.", "Our list of phases has no other structure of this formula, so none was compared.", "The gap in r²SCAN is typically 20 to 30% too narrow, by our tests."], "structure": {"cell": {"a": 6.254, "b": 10.216, "c": 8.075}, "sites": [["K", "4c", 0, 0.3094, 0.25], ["Tl", "4a", 0, 0, 0], ["Cr", "4c", 0, 0.6451, 0.25], ["O", "8f", 0, 0.2623, 0.5845], ["O", "8g", 0.2148, 0.5508, 0.25]], "relaxed_in": "r²SCAN", "before_relaxation": {"source": "a calculated one from the Alexandria database", "space_group": "Cmcm", "cell": {"a": 6.427, "b": 10.444, "c": 8.145}, "sites": [["K", "4c", 0, 0.3145, 0.25], ["Tl", "4a", 0, 0, 0], ["Cr", "4c", 0, 0.6472, 0.25], ["O", "8f", 0, 0.2606, 0.5836], ["O", "8g", 0.2125, 0.5533, 0.25]]}}, "values": {"formation_energy_eV_per_atom": -1.815, "energy_above_hull_meV_per_atom": 31, "cohesive_energy_eV_per_atom": 4.36, "band_gap_eV": 2.02, "gap_is_direct": false, "least_direct_gap_eV": 2.13, "density_g_per_cm3": 4.63, "volume_Å3_per_atom": 18.43, "magnetic_order": "none", "formation_energy_with_spin_orbit_eV_per_atom": -1.789, "band_gap_with_spin_orbit_eV": 1.98, "least_direct_gap_with_spin_orbit_eV": 2.09, "dimensions_of_bonding": 3, "is_polar": false, "nearest_neighbours_Å": {"Cr–O": 1.64, "K–O": 2.74, "Tl–O": 2.74}, "neighbours": {"K": "10 O (4 at 2.74 to 2.81 and 6 at 3.19 to 3.48 Å) and 1 Cr at 3.43 Å", "Tl": "6 O (4 at 2.74 and 2 at 2.76 Å) [TlO₆ octahedron, angles 81 to 99°]", "Cr": "4 O (2 at 1.64 and 2 at 1.65 Å) [CrO₄ tetrahedron]", "O1": "1 Cr at 1.64 Å, 3 K (1 at 2.74 and 2 at 3.48 Å) and 1 Tl at 2.76 Å", "O2": "1 Cr at 1.65 Å, 2 Tl at 2.74 Å and 2 K at 2.81 and 3.19 Å"}, "shortest_distances_of_other_pairs_Å": {"K–Tl": 3.75}, "lowest_mixture_of_other_formulas": [{"formula": "K2CrO4", "space_group": "Pnma", "share_of_atoms": 0.5, "formation_energy_eV_per_atom": -2.149, "structure_is_from": "the Materials Project"}, {"formula": "Tl2CrO4", "space_group": "C2/m", "share_of_atoms": 0.5, "formation_energy_eV_per_atom": -1.543, "structure_is_from": "the Materials Project"}], "energy_above_that_mixture_meV_per_atom": 31}, "notes_on_the_results": {"notes": ["Through its 6 O, Tl shares edges with 2 Tl, and corners with 6 Cr. Through its 4 O, Cr shares corners with 6 Tl. That count leaves out K.", "The formation energy is relative to bcc K, hcp Tl, antiferromagnetic bcc Cr and O₂ molecules.", "No moments survive from a start with parallel spins.", "The band gap is indirect, from Γ to the zone-boundary point k = (0, 1, 0). The least direct gap lies at the zone-boundary point k = (0, 1, 0). Here k is in the reciprocal axes of the conventional cell."]}, "run_times": {"relaxation_and_ground_state": ["The learned potential PET-OMat, first guess at the structure, which DFT may not use (14 atoms): 7 s on 4 vCPUs (AMD EPYC).", "Our DFT code, r²SCAN single point, 3 runs (14 atoms): from 3 s (24 k-points) to 20 s (144 k-points) on 4 vCPUs, summing to 39 s.", "Our DFT code, r²SCAN relaxation (14 atoms, 45 k-points, 6 steps): 18 s on 4 vCPUs (Intel Xeon).", "Our DFT code, r²SCAN single point with band energies (14 atoms, 48 k-points, bands at 62 k-points): 8 s on 16 vCPUs (Intel Xeon).", "Our DFT code, r²SCAN single point with band energies (14 atoms, 48 k-points, bands at 8 k-points): 13 s on 4 vCPUs (Intel Xeon).", "Our DFT code, r²SCAN+SOC single point with band energies (14 atoms, 24 k-points, bands at 11 k-points): 12 s on 16 vCPUs (Intel Xeon).", "Together these used 10 vCPU-minutes."]}}